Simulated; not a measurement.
{"formula": "BaBiZnF7", "space_group": "P2_1/c", "property": "refractive index and optical absorption", "method": {"name": "r²SCAN by independent particles, moved to HSE06's gap, without excitons, local fields, phonons or spin–orbit coupling", "program": "dft", "known_error": "In our tests on 54 crystals with direct gaps over 1.2 eV, it missed the refractive index measured below the gap by 3% on average, while Abbe numbers were about a quarter too high, and absorption near the edge was often only half the measured."}, "notes": ["If p, d or f levels of Bi form a band edge, spin–orbit coupling mixes them, which can brighten a weak or forbidden transition, though not one that parity forbids, and can shrink the spread between polarisations.", "The onsets share the error of HSE06's gap. In our tests on 56 compounds of Tl, Pb or Bi, HSE06 without spin–orbit coupling missed the measured gap by 0.5 eV on average, and was usually too wide.", "Coordinates of k are in the reciprocal axes of the conventional cell.", "The remaining notes are on the crystal's structure and ground state.", "Without spin–orbit coupling, the gap in r²SCAN of a compound of Pb, Bi or Po can be far wider than the real one, as it is in PbTe and Bi₂Te₃.", "With spin–orbit coupling a gap in r²SCAN is usually too narrow, so it needn't be nearer the real one than the gap without."], "caution": "Some of these results are doubtful; see the notes after them.", "structure": {"cell": {"a": 5.613, "b": 10.948, "c": 9.645, "beta": 93.62}, "sites": [["Ba", "4e", 0.2501, 0.1564, 0.4725], ["Bi", "4e", 0.2265, 0.5766, 0.3635], ["Zn", "4e", 0.2892, 0.6485, 0.7107], ["F", "4e", 0.0158, 0.7436, 0.2755], ["F", "4e", 0.1064, 0.5172, 0.1516], ["F", "4e", 0.1481, 0.0048, 0.1135], ["F", "4e", 0.1812, 0.7289, 0.5294], ["F", "4e", 0.4057, 0.5513, 0.8664], ["F", "4e", 0.4169, 0.1142, 0.9089], ["F", "4e", 0.4997, 0.7059, 0.2761]], "relaxed_in": "r²SCAN", "starting_structure": "a calculated one from the Alexandria database"}, "values": {"refractive_index_at_long_wavelengths": 1.64, "electronic_permittivity": 2.69, "refractive_index_at_589_nm": 1.66, "refractive_index_at_589_nm_by_polarisation": {"at 21° from a": 1.64, "at 25° from c": 1.66, "along b": 1.67}, "birefringence_at_long_wavelengths": 0.025, "birefringence_at_589_nm": 0.025, "abbe_number": 53, "onset_of_direct_absorption_at_1_per_μm_eV": 6.79, "onset_above_band_gap_eV": 0.07, "onset_of_direct_absorption_at_10_per_μm_eV": 6.87, "direct_absorption_at_589_nm_per_μm": 0, "efficiency_of_an_ideal_solar_cell_0.5_μm_thick_by_direct_absorption_percent": 0.0}, "ground_state": {"method": "r²SCAN", "program": "dft", "energy_above_hull_meV_per_atom": 31, "magnetic_order": "none"}, "notes_on_the_results": {"notes": ["Every transition is moved up by 1.00 eV, which makes the least direct gap 6.78 eV, as in HSE06. The band gap in HSE06 is 6.72 eV, and without phonons nothing is absorbed between the two.", "The transition across r²SCAN's least direct gap, at a point near k = (0.5, 0.22, 0), is weak: its Kane energy 2|p|²/m is 0.78 eV, as a mean over polarisations. That is summed over the 2 transitions within about 0.03 eV of the lowest. The first transition at that point whose mean Kane energy is 1 eV or more lies 0.16 eV higher. But absorption is strong just above that gap, so the transition across the least direct gap doesn't describe the edge.", "Some polarisation reaches 1 per μm at 6.78 eV, and at 6.87 eV all of them do, a spread of 0.09 eV. The first polarisation lies at 21° from a and the last at 25° from c, 90° apart.", "Up to 14 eV, the mean ε₂, smoothed by 0.1 eV, has peaks of 2.2 at 7.1 eV, 2.7 at 8.4 eV and 1.9 at 12.7 eV.", "Spin–orbit coupling, which is left out, narrows the least direct gap by 0.95 eV, and may move the onsets by as much.", "The remaining notes are on the crystal's structure and ground state.", "The ground state's band edges weren't searched for again with spin–orbit coupling, so its gap with that may be too wide."]}, "run_times": {"this_property": ["HSE06 single point with band energies (40 atoms, 8 k-points, bands at 5 k-points): 43 s on 16 vCPUs (AMD EPYC).", "r²SCAN single point with independent-particle optics (40 atoms, 36 k-points, 18-point k-mesh for the optics, 325 bands, k·p interpolation between the k-points): 71 s on 16 vCPUs (AMD EPYC).", "r²SCAN single point with independent-particle optics (40 atoms, 36 k-points, 1 k-point for the optics, 104 empty bands): 33 s on 16 vCPUs (AMD EPYC).", "Together these used 39 vCPU-minutes."]}}